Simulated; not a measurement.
{"formula": "C10H14O3Se", "space_group": "P-1", "property": "electric field gradients and quadrupole couplings", "method": {"name": "r²SCAN+rVV10", "program": "dft", "known_error": "In our tests on 74 crystals, 83 quadrupole couplings of various elements lay typically 10% from the measured ones, and within 25% four times in five, though small ones can be far off."}, "notes": ["The gradients are for atoms at rest. Vzz is the tensor's principal value of largest size. A coupling is the size of eQVzz/h, for the isotope's tabulated quadrupole moment Q (Stone, IAEA, INDC(NDS)-0833, 2021). A site's number counts its element's sites in the structure's order.", "Our tests had no ²H. Where water or a CH₃, NH₃ or NH₄ group turns, a measured coupling is an average, and can be far smaller.", "The remaining notes are on the crystal's structure and ground state.", "In a crystal of molecules, the gap in r²SCAN+rVV10 was typically 35 to 45% narrower than by G₀W₀ in our tests."], "caution": "Some of these results are doubtful; see the notes after them.", "structure": {"cell": {"a": 6.284, "b": 9.212, "c": 9.309, "alpha": 72.94, "beta": 73.75, "gamma": 81.59}, "sites": [["C", "2i", 0.0141, 0.2186, 0.4368], ["C", "2i", 0.0888, 0.1781, 0.1988], ["C", "2i", 0.1012, 0.53, 0.7009], ["C", "2i", 0.1484, 0.443, 0.2787], ["C", "2i", 0.1563, 0.7669, 0.7708], ["C", "2i", 0.1756, 0.6927, 0.6393], ["C", "2i", 0.273, 0.5763, 0.2614], ["C", "2i", 0.303, 0.8998, 0.7178], ["C", "2i", 0.3047, 0.9708, 0.844], ["C", "2i", 0.4175, 0.1172, 0.7903], ["H", "2i", 0.0303, 0.8434, 0.4412], ["H", "2i", 0.1423, 0.095, 0.131], ["H", "2i", 0.1466, 0.4676, 0.8084], ["H", "2i", 0.1666, 0.4659, 0.6136], ["H", "2i", 0.1966, 0.685, 0.8726], ["H", "2i", 0.2005, 0.6226, 0.3613], ["H", "2i", 0.2609, 0.9881, 0.6197], ["H", "2i", 0.259, 0.6651, 0.1563], ["H", "2i", 0.3393, 0.7017, 0.558], ["H", "2i", 0.3065, 0.2084, 0.7388], ["H", "2i", 0.4484, 0.5429, 0.2559], ["H", "2i", 0.4304, 0.8897, 0.3005], ["H", "2i", 0.4554, 0.1443, 0.8863], ["H", "2i", 0.4766, 0.8605, 0.6745], ["O", "2i", 0.1191, 0.1119, 0.3507], ["O", "2i", 0.1665, 0.3271, 0.4161], ["O", "2i", 0.2226, 0.9128, 0.9805], ["Se", "2i", 0.2819, 0.3544, 0.0948]], "relaxed_in": "r²SCAN+rVV10", "starting_structure": "a measured one from the Crystallography Open Database"}, "values": {"sites": {"C1": {"Vzz_1e21_V_per_m2": -3.97, "asymmetry": 0.64}, "C2": {"Vzz_1e21_V_per_m2": -3.51, "asymmetry": 0.89}, "C3": {"Vzz_1e21_V_per_m2": -1.03, "asymmetry": 0.58}, "C4": {"Vzz_1e21_V_per_m2": -3.37, "asymmetry": 0.84}, "C5": {"Vzz_1e21_V_per_m2": -1.04, "asymmetry": 0.25}, "C6": {"Vzz_1e21_V_per_m2": 0.79, "asymmetry": 0.75}, "C7": {"Vzz_1e21_V_per_m2": 0.97, "asymmetry": 0.45}, "C8": {"Vzz_1e21_V_per_m2": 0.42, "asymmetry": 1.0}, "C9": {"Vzz_1e21_V_per_m2": 5.43, "asymmetry": 0.14}, "C10": {"Vzz_1e21_V_per_m2": -0.56, "asymmetry": 0.55}, "H1": {"Vzz_1e21_V_per_m2": 2.7, "asymmetry": 0.02, "isotope": "2H", "quadrupole_coupling_size_MHz": 0.187, "highest_NQR_line_MHz": 0.141}, "H2": {"Vzz_1e21_V_per_m2": 2.58, "asymmetry": 0.05, "isotope": "2H", "quadrupole_coupling_size_MHz": 0.178, "highest_NQR_line_MHz": 0.136}, "H3": {"Vzz_1e21_V_per_m2": 2.69, "asymmetry": 0.01, "isotope": "2H", "quadrupole_coupling_size_MHz": 0.186, "highest_NQR_line_MHz": 0.14}, "H4": {"Vzz_1e21_V_per_m2": 2.64, "asymmetry": 0.01, "isotope": "2H", "quadrupole_coupling_size_MHz": 0.182, "highest_NQR_line_MHz": 0.137}, "H5": {"Vzz_1e21_V_per_m2": 2.71, "asymmetry": 0.02, "isotope": "2H", "quadrupole_coupling_size_MHz": 0.187, "highest_NQR_line_MHz": 0.141}, "H6": {"Vzz_1e21_V_per_m2": 2.83, "asymmetry": 0.03, "isotope": "2H", "quadrupole_coupling_size_MHz": 0.195, "highest_NQR_line_MHz": 0.148}, "H7": {"Vzz_1e21_V_per_m2": 2.71, "asymmetry": 0.05, "isotope": "2H", "quadrupole_coupling_size_MHz": 0.187, "highest_NQR_line_MHz": 0.143}, "H8": {"Vzz_1e21_V_per_m2": 2.69, "asymmetry": 0.04, "isotope": "2H", "quadrupole_coupling_size_MHz": 0.186, "highest_NQR_line_MHz": 0.141}, "H9": {"Vzz_1e21_V_per_m2": 2.76, "asymmetry": 0.02, "isotope": "2H", "quadrupole_coupling_size_MHz": 0.19, "highest_NQR_line_MHz": 0.144}, "H10": {"Vzz_1e21_V_per_m2": 2.77, "asymmetry": 0.03, "isotope": "2H", "quadrupole_coupling_size_MHz": 0.192, "highest_NQR_line_MHz": 0.145}, "H11": {"Vzz_1e21_V_per_m2": 2.81, "asymmetry": 0.03, "isotope": "2H", "quadrupole_coupling_size_MHz": 0.194, "highest_NQR_line_MHz": 0.147}, "H12": {"Vzz_1e21_V_per_m2": 2.79, "asymmetry": 0.03, "isotope": "2H", "quadrupole_coupling_size_MHz": 0.193, "highest_NQR_line_MHz": 0.146}, "H13": {"Vzz_1e21_V_per_m2": 2.8, "asymmetry": 0.03, "isotope": "2H", "quadrupole_coupling_size_MHz": 0.194, "highest_NQR_line_MHz": 0.147}, "H14": {"Vzz_1e21_V_per_m2": 2.6, "asymmetry": 0.05, "isotope": "2H", "quadrupole_coupling_size_MHz": 0.18, "highest_NQR_line_MHz": 0.137}, "O1": {"Vzz_1e21_V_per_m2": -16.8, "asymmetry": 0.91, "Vzz_axis": "at 86° to its shortest bond (to C)", "isotope": "17O", "quadrupole_coupling_size_MHz": 10.4, "highest_NQR_line_MHz": 2.79}, "O2": {"Vzz_1e21_V_per_m2": -16.6, "asymmetry": 0.91, "Vzz_axis": "at 89° to its shortest bond (to C)", "isotope": "17O", "quadrupole_coupling_size_MHz": 10.3, "highest_NQR_line_MHz": 2.76}, "O3": {"Vzz_1e21_V_per_m2": -17.9, "asymmetry": 0.31, "Vzz_axis": "at 89° to its shortest bond (to C)", "isotope": "17O", "quadrupole_coupling_size_MHz": 11.1, "highest_NQR_line_MHz": 3.27}, "Se": {"Vzz_1e21_V_per_m2": -56.5, "asymmetry": 0.3}}}, "ground_state": {"method": "r²SCAN+rVV10", "program": "dft", "energy_above_hull_meV_per_atom": 180, "magnetic_order": "none"}, "notes_on_the_results": {"notes": ["By Löwdin's projections, O1's p orbital along the axis of Vzz holds 1.84 electrons, and the two across it 1.44 each on average; O2's p orbital along the axis of Vzz holds 1.84 electrons, and the two across it 1.44 each on average; O3's p orbital along the axis of Vzz holds 1.85 electrons, and the two across it 1.44 each on average. These counts move charge from anions to cations, so they compare only between sites with like neighbours, and to about 0.03 electron. In our tests such counts followed large changes of a gradient, but not always those of about 10%.", "Where the asymmetry is near 1, Vzz's sign and axis say little."]}, "run_times": {"this_property": ["r²SCAN+rVV10 single point with electric field gradients (56 atoms, 80 k-points): 27 s on 16 vCPUs (AMD EPYC).", "r²SCAN+rVV10 single point (56 atoms, 80 k-points): 33 s on 16 vCPUs (AMD EPYC).", "Together these used 16 vCPU-minutes."]}}